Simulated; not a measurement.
{"formula": "LaRh2SnGe", "space_group": "P4/nmm", "property": "surface energy and work function", "of": {"face": "(0 0 1)", "terminations": ["La, with Ge at 1.27 Å beneath it as cut", "Rh, with 2 Sn at 1.59 Å beneath it as cut"]}, "method": {"name": "r²SCAN on a slab", "program": "dft", "known_error": "In our r²SCAN tests, work functions were 0.2 eV too low on average and up to 0.7 (37 faces of 16 crystals), and five elements' mean surface energies within 21% of measurement; compounds' are untested."}, "notes": ["The surface stress is rough: in our test on one face of a metal, it went from 0.8 to 1.9 N/m with the mesh and the thickness.", "The cut breaks 21.2 La–Rh (3.29 Å), 21.2 La–Sn (3.51 Å) and 5.3 Rh–Ge (2.44 Å) bonds per nm², for the two new faces together.", "The slab's two sides differ, so its energy and stress are their means, and any pair of numbers is in the order of the terminations.", "The slab is bare and stoichiometric. A learned potential (PET-OMat) chose its cut and starting positions, from which r²SCAN relaxed it, with its middle held. A reconstruction may have been missed, and no other thickness was tried.", "The values leave out spin–orbit coupling."], "structure": {"origin_choice": 2, "cell": {"a": 4.346, "c": 10.586}, "sites": [["La", "2c", 0.25, 0.25, 0.2391], ["Rh", "2a", 0.75, 0.25, 0], ["Rh", "2c", 0.25, 0.25, 0.6502], ["Sn", "2b", 0.75, 0.25, 0.5], ["Ge", "2c", 0.25, 0.25, 0.8804]], "relaxed_in": "r²SCAN", "starting_structure": "a guess, made by putting other elements into another crystal's structure, and relaxing or resizing it with learned potentials", "slab": {"atoms": 10, "thickness_A": 10.6, "surface_cell": {"a": 4.35, "b": 4.35, "gamma": 90.0}}}, "values": {"mean_surface_energy_J_per_m2": 1.57, "work_function_eV": [2.09, 4.22], "mean_tensile_surface_stress_averaged_over_directions_N_per_m": 0.8, "outer_atoms_move_out_from_slab_middle_A": [{"La": -0.32}, {"Rh": -0.15}]}, "ground_state": {"method": "r²SCAN", "program": "dft", "energy_above_hull_meV_per_atom": 0, "magnetic_order": "none"}, "notes_on_the_results": {"notes": ["Another cut of this face gives 1.48 J/m², as the mean of its two sides."]}, "run_times": {"this_property": ["The learned potential PET-OMat, first guess at the structure, which DFT may not use (10 atoms): 7 s on 4 vCPUs (AMD EPYC).", "The learned potential PET-OMat, screening and relaxations of candidate slabs, 3 runs (at most 112 atoms): from 23 s (1 face) to 3.5 min (13 faces) on 16 vCPUs, summing to 5.0 min.", "r²SCAN relaxation in a fixed cell, 4 runs (cell with vacuum): from 12 s (10 atoms, 81 k-points, 5 steps) to 75 s (30 atoms, 36 k-points, 5 steps) on 16 vCPUs (Intel Xeon), summing to 3.7 min.", "r²SCAN single point, 7 runs: from 16 s (10 atoms, 1,183 k-points) to 1.8 min (20 atoms, 637 k-points) on 16 vCPUs (Intel Xeon), summing to 6.4 min.", "r²SCAN single point (10 atoms, 169 k-points, cell with vacuum): 41 s on 4 vCPUs (Intel Xeon).", "Together these used 4.1 vCPU-hours.", "These runs were for 4 cuts of its faces together."]}}